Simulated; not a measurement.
{"formula": "PtGeS4", "space_group": "P2/m", "property": "spin–orbit splittings at the band edges", "method": {"name": "r²SCAN with spin–orbit coupling", "program": "dft", "known_error": "In our tests on 11 semiconductors with no atom heavier than tellurium, r²SCAN's split-off energies were typically 5% under the measured ones (in Carrier and Wei, arXiv:cond-mat/0403409), while its gaps are usually too narrow, and its spin splittings have had only one test against measurement (Sakano et al., arXiv:1205.3005)."}, "notes": ["The bands, and so the gap, were made self-consistent with spin–orbit coupling, with no atom moved.", "The crystal has an inversion, which with time reversal keeps every level twofold, so no band's spins are split.", "Coordinates of k are in the reciprocal axes of the conventional cell.", "The remaining notes are on the crystal's structure and ground state.", "The gap in r²SCAN+rVV10 is typically 20 to 30% too narrow, by our tests."], "caution": "The crystal's structure or ground state is in some doubt; see the notes after the results.", "values": {"r²SCAN_gap_without_the_coupling_eV": 1.26, "r²SCAN_gap_with_the_coupling_eV": 1.29, "valence_top_at": "near k = (0, 0.11, 0)", "conduction_bottom_at": "near k = (0.24, 0.26, −0.19)", "valence_spin_splitting_meV": 0, "valence_spin_splitting_coefficient_α_eV_Å": 0, "conduction_spin_splitting_meV": 0, "conduction_spin_splitting_coefficient_α_eV_Å": 0}, "structure": {"cell": {"a": 5.992, "b": 3.482, "c": 5.601, "beta": 91.1}, "sites": [["Pt", "1a", 0, 0, 0], ["Ge", "1e", 0.5, 0.5, 0], ["S", "2m", 0.3325, 0, 0.2396], ["S", "2n", 0.1613, 0.5, 0.7718]], "relaxed_in": "r²SCAN+rVV10", "starting_structure": "a calculated one from the Open Quantum Materials Database"}, "ground_state": {"method": "r²SCAN+rVV10", "program": "dft", "energy_above_hull_meV_per_atom": 13, "magnetic_order": "none"}, "notes_on_the_results": {"notes": ["Without the coupling, neither edge is a threefold level that lies clear of the other bands, so no split-off energy is given.", "The remaining notes are on the crystal's structure and ground state.", "The crystal's relaxation moved far from the starting structure."]}, "run_times": {"this_property": ["r²SCAN single point, 2 runs (6 atoms): 5 s (80 k-points) and 9 s (320 k-points) on 4 vCPUs (AMD EPYC).", "r²SCAN single point with band energies, 2 runs (6 atoms, 80 k-points): 7 s (bands at 59 k-points) and 8 s (bands at 168 k-points) on 4 vCPUs (AMD EPYC).", "r²SCAN+SOC single point with band energies (6 atoms, 80 k-points, with a search for the band edges over many further k-points): 8 s on 16 vCPUs (AMD EPYC).", "Together these used 4.1 vCPU-minutes."]}}